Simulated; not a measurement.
{"formula": "LiGa2SbO6", "space_group": "C2/c", "property": "orbital make-up of the electronic states", "method": {"name": "r²SCAN, with Löwdin's projections of the states", "program": "our DFT code", "known_error": "In our tests on 61 crystals, our DFT code and VASP agreed within 0.05 eV on a centre and 1 point on a share nine times in ten, but another choice of orbitals often changes a share by 10 to 60% of itself, and typically moves a centre by 0.1 eV, or by 0.3 for an early metal's d and 0.7 for a metal's p."}, "notes": ["Our DFT code projects the states on free atoms' orbitals, made orthogonal by Löwdin's method, and our own script averages over energy, so counts and shares are approximate.", "A shell's centre is the mean energy of the middle 80% of its filled states, over all its element's atoms, and its marks are the means around their 10% and 90% points. Its count includes its share of the bonds, so a formally empty shell has one too.", "What a shell has below the lowest energy that is counted, as in the 2s bands of N, O and F, is left out, so its count can be short.", "Energies are from the valence-band top, and states are counted down to −12 eV, or −17 for Ga 4s and Sb 5s. A shell may have gaps between its marks, so its centre is a mean and needn't be a level. Weight in a distant band can pull a mark far out, and the centre too.", "The shares of the highest filled and the lowest empty state are means over any states that are degenerate with them. Those within 0.3 eV can differ, since a flatter band nearby can outweigh that state.", "The rest of the states lies in shells that aren't named, such as most elements' outer s, or in no orbital, as between the atoms. At the lowest empty state it is so large that the named shells are a poor description. Most metals' empty p shells aren't projected on, so their neighbours' counts and shares take in part of that weight.", "These states are calculated without spin–orbit coupling, which would split Sb 5p.", "The remaining notes are on the crystal's structure and ground state.", "The gap in r²SCAN is typically 20 to 30% too narrow, by our tests."], "structure": {"cell": {"a": 9.571, "b": 8.987, "c": 5.2, "beta": 98.3}, "sites": [["Li", "4e", 0, 0.0854, 0.25], ["Ga", "8f", 0.1911, 0.4028, 0.2968], ["Sb", "4e", 0, 0.7405, 0.25], ["O", "8f", 0.109, 0.2549, 0.094], ["O", "8f", 0.1175, 0.1022, 0.627], ["O", "8f", 0.129, 0.4192, 0.6246]], "relaxed_in": "r²SCAN", "starting_structure": "a calculated one from the Alexandria database"}, "values": {"filled_shells": {"Ga 4s": {"electrons_per_atom": 0.5, "centre_eV": -5.87, "lower_mark_eV": -7.8, "upper_mark_eV": -3.3}, "Ga 4p": {"electrons_per_atom": 0.8, "centre_eV": -3.63, "lower_mark_eV": -5.8, "upper_mark_eV": -1.8}, "Sb 5s": {"electrons_per_atom": 0.7, "centre_eV": -8.04, "lower_mark_eV": -9.6, "upper_mark_eV": -5.8}, "Sb 5p": {"electrons_per_atom": 1.1, "centre_eV": -4.66, "lower_mark_eV": -6.2, "upper_mark_eV": -2.6}, "O 2p": {"electrons_per_atom": 5.0, "centre_eV": -2.39, "lower_mark_eV": -5.7, "upper_mark_eV": -0.6}}, "shares_within_0.3_eV_of_the_valence_band_top_percent": {"O 2p": 97, "Ga 4p": 1, "the rest": 2}, "shares_within_0.3_eV_of_the_conduction_band_bottom_percent": {"Ga 4s": 24, "O 2p": 19, "Sb 5s": 17, "Ga 4p": 2, "Sb 5p": 1, "the rest": 38}, "shares_of_the_highest_filled_state_percent": {"O 2p": 98, "the rest": 2}, "shares_of_the_lowest_empty_state_percent": {"Ga 4s": 25, "Sb 5s": 17, "O 2p": 16, "Ga 4p": 1, "the rest": 41}}, "ground_state": {"method": "r²SCAN", "program": "our DFT code", "energy_above_hull_meV_per_atom": 40, "magnetic_order": "none"}, "run_times": {"this_property": ["Our DFT code, r²SCAN single point with density of states (20 atoms, 80 k-points, 891-point k-mesh for the density of states): 53 s on 16 vCPUs (Intel Xeon)."]}}